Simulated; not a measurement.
{"formula": "Cs2NaVF6", "space_group": "C2/m", "property": "magnetic ordering temperature, exchange couplings and magnons", "method": {"name": "r²SCAN+U (U = 1 eV on V) fit to collinear orders' energies, with a classical Monte Carlo", "program": "The DFT code and UppASD 6.0.2", "known_error": "On oxides and fluorides with a U it was mostly too low, and came within a quarter of the measured ordering temperature for 7 of 9 in our first test but only 1 of 11 in a second, where it gave 0.1 to 2 times the measured one, and it was far too high for a ferromagnetic iodide."}, "notes": ["These values belong to the calculated collinear order, which may well not be the real one, and another order would have others.", "The couplings are from the energies of collinear orders, with the relaxed crystal held. 15 runs were made, in cells of up to 40 atoms. The k-meshes have 16 to 30 points.", "An element's sites are numbered as they come in the structure.", "The remaining notes are on the crystal's structure and ground state.", "In our tests on five chlorides and bromides, the gap in r²SCAN with a U was up to 1.5 eV too narrow. We have tested no fluoride, whose gap may be several eV too narrow.", "r²SCAN+U can choose the wrong magnetic order, or give one to a crystal that really has none.", "With a U, an order of the d orbitals can distort a crystal far more than it really does."], "caution": "The crystal's structure or ground state is in some doubt; see the notes after the results.", "values": {"curie_temperature_K": null}, "structure": {"cell": {"a": 10.87, "b": 6.248, "c": 10.774, "beta": 109.82}, "sites": [["Cs", "4i", 0.1268, 0, 0.3827], ["Cs", "4i", 0.2837, 0, 0.8468], ["Na", "4i", 0.4034, 0, 0.2103], ["V", "2a", 0, 0, 0], ["V", "2d", 0, 0.5, 0.5], ["F", "4i", 0.1848, 0, 0.1107], ["F", "4i", 0.3954, 0, 0.6167], ["F", "8j", 0.0386, 0.223, 0.891], ["F", "8j", 0.1102, 0.2852, 0.6156]], "relaxed_in": "r²SCAN+U (U = 1 eV on V)", "starting_structure": "a calculated one from the Materials Project"}, "ground_state": {"method": "r²SCAN+U", "program": "dft", "energy_above_hull_meV_per_atom": 0, "magnetic_order": "ferromagnetic", "kind_of_order_is_decided_in_this_method": false}, "notes_on_the_results": {"notes": ["They are fitted to E = −Σ J e·e over pairs of unit vectors, so a positive J favours parallel spins. There are 7 couplings, out to 8.8 Å, which take in those of longer bonds. The fit misses the energies by 0.00 meV per spin, where those energies span 0.03 meV per spin. The spins are V1 2.0 and V2 2.0 μB, by the orders' net moments.", "No coupling reaches 0.01 meV, so its spins are as good as free, and there are no values.", "The remaining notes are on the crystal's structure and ground state.", "The crystal's structure is within 0.1 Å of space group R-3m.", "The crystal's relaxation began in space group R-3m with 20 atoms in the primitive cell, and didn't keep that symmetry.", "The magnetic order is undecided, since the lowest states are too close to rank with confidence."]}, "run_times": {"this_property": ["r²SCAN+U single point, 2 runs (20 atoms, 30 k-points, spin-polarised): 27 s each on 4 vCPUs (AMD EPYC).", "r²SCAN+U single point, 13 runs (40 atoms, spin-polarised): from 14 s (18 k-points) to 29 s (16 k-points) on 16 vCPUs (AMD EPYC), summing to 4.5 min.", "Together these used 75 vCPU-minutes."]}}